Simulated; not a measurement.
{"formula": "Ca2SeS", "space_group": "P4/mmm", "property": "Bader charges", "method": {"name": "r²SCAN, with Bader's analysis of the density", "program": "our DFT code", "known_error": "In our tests on over 100 crystals, our DFT code's and VASP's mean charges of an element differed by 0.01 e in the median, and by about 0.3 e at most, in perchlorates, where our DFT code's match a calculation with all the electrons."}, "notes": ["A Bader charge is not an oxidation state: in a salt it's usually smaller, and in an alloy it also counts how the atoms share the space.", "Our own script averages the atoms' charges, and gives any maximum of the density on a bond between two like atoms of a non-metal or metalloid to those atoms.", "The remaining notes are on the crystal's structure and ground state.", "The gap in r²SCAN is typically 20 to 30% too narrow, by our tests."], "caution": "The crystal's structure or ground state is in some doubt; see the notes after the results.", "values": {"mean_charges_e": {"Ca": 1.51, "Se": -1.49, "S": -1.54}, "mean_basin_volumes_Å3": {"Ca": 13.6, "Se": 36.7, "S": 34.6}}, "structure": {"cell": {"a": 4.115, "c": 5.819}, "sites": [["Ca", "1a", 0, 0, 0], ["Ca", "1d", 0.5, 0.5, 0.5], ["Se", "1b", 0, 0, 0.5], ["S", "1c", 0.5, 0.5, 0]], "relaxed_in": "r²SCAN", "starting_structure": "a calculated one from the Alexandria database"}, "ground_state": {"method": "r²SCAN", "program": "our DFT code", "energy_above_hull_meV_per_atom": 16, "magnetic_order": "none"}, "notes_on_the_results": {"notes": ["The remaining notes are on the crystal's structure and ground state.", "Another structure of this formula, one from Alexandria in space group R-3m, lies 9 meV per atom below the crystal."]}, "run_times": {"this_property": ["Our DFT code, r²SCAN single point with Bader charges (4 atoms, 392 k-points): 5 s on 4 vCPUs (AMD EPYC)."]}}